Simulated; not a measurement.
{"formula": "La2RhTe", "space_group": "R-3m", "property": "relaxed structure and formation energy", "method": {"name": "r²SCAN+rVV10", "program": "dft"}, "notes": ["A learned potential took the relaxation's first steps, and DFT finished it. No distortion of lower symmetry was looked for, except any that an order of spins or orbitals brings, so the crystal may be unstable against one.", "The values with spin–orbit coupling rest on a further run, with no atom moved. All the others leave it out.", "The hull is built from a list of measured and predicted phases of these elements, in the same method. Most of those were relaxed by a learned potential and then loosely by DFT, which in a few left the potential's cell as it was.", "In our tests the cohesive energies of 22 transition metals missed by 0.4 eV per atom on average, and a compound carries its elements' errors in proportion.", "The states at the Fermi level are averaged over about 0.1 eV.", "The formation energy is relative to double hcp La, fcc Rh and trigonal Te.", "Our list of phases has no other structure of this formula, so none was compared."], "structure": {"cell": {"a": 4.263, "c": 22.753}, "sites": [["La", "6c", 0, 0, 0.2632], ["Rh", "3a", 0, 0, 0], ["Te", "3b", 0, 0, 0.5]], "relaxed_in": "r²SCAN+rVV10", "before_relaxation": {"source": "a calculated one from the Alexandria database", "space_group": "R-3m", "cell": {"a": 4.294, "c": 22.85}, "sites": [["La", "6c", 0, 0, 0.2629], ["Rh", "3a", 0, 0, 0], ["Te", "3b", 0, 0, 0.5]]}}, "values": {"formation_energy_eV_per_atom": -1.252, "energy_above_hull_meV_per_atom": 58, "cohesive_energy_eV_per_atom": 5.45, "band_gap_eV": 0.0, "states_at_fermi_level_per_eV_per_atom": 0.63, "unenhanced_sommerfeld_coefficient_mJ_per_K2_per_mol_of_atoms": 1.49, "density_g_per_cm3": 7.07, "volume_Å3_per_atom": 29.85, "magnetic_order": "none", "formation_energy_with_spin_orbit_eV_per_atom": -1.248, "band_gap_with_spin_orbit_eV": 0.0, "states_at_fermi_level_with_spin_orbit_per_eV_per_atom": 0.64, "dimensions_of_bonding": 3, "is_polar": false, "nearest_neighbours_Å": {"La–Rh": 2.93, "La–Te": 3.3}, "neighbours": {"La": "3 Rh at 2.93 Å and 3 Te at 3.30 Å", "Rh": "6 La at 2.93 Å [octahedron, angles 87 to 93°]", "Te": "6 La at 3.30 Å [TeLa₆ octahedron, angles 81 to 99°]"}, "lowest_mixture_of_other_formulas": [{"formula": "LaRh", "space_group": "P6_3/mmc", "share_of_atoms": 0.5, "formation_energy_eV_per_atom": -0.777, "structure_is_from": "Alexandria"}, {"formula": "LaTe", "space_group": "Fm-3m", "share_of_atoms": 0.5, "formation_energy_eV_per_atom": -1.842, "structure_is_from": "the Materials Project"}], "energy_above_that_mixture_meV_per_atom": 58}, "notes_on_the_results": {"notes": ["Through its 3 Te, La shares edges with 3 La, and corners with 9 La (La–Te–La 81 to 180°). That count leaves out Rh.", "No lower state came from starting with parallel or opposed spins. The first, coarse run had moments, which died in the relaxation."], "on_the_method": {"known_error": "On compounds with a large volume per atom in our tests, it missed measured formation enthalpies by 0.06 eV per atom and volumes by 1.7% on average. Its competing phases and elements may have used any of our builds. Put on one zero, their energies agreed within 0.13 meV per atom in nine of ten, but about one magnetic run in fifty ended in another state."}}, "run_times": {"relaxation_and_ground_state": ["The learned potential PET-MAD, first guess at the structure, which DFT may not use (4 atoms): 9 s on 4 vCPUs (AMD EPYC).", "r²SCAN+rVV10 single point, 8 runs: from 7 s (4 atoms, 256 k-points, light settings) to 15 s (8 atoms, 128 k-points, spin-polarised, light settings) on 4 vCPUs (AMD EPYC), summing to 88 s.", "r²SCAN+rVV10 single point, 2 runs (8 atoms, 128 k-points, spin-polarised, light settings): 9 to 10 s each on 16 vCPUs (AMD EPYC).", "r²SCAN+rVV10 relaxation, 2 runs (4 atoms, 4 steps): 9 s (392 k-points, spin-polarised) and 20 s (2,048 k-points) on 16 vCPUs (AMD EPYC).", "r²SCAN+rVV10 single point with band energies (4 atoms, 400 k-points, bands at 213 k-points): 12 s on 4 vCPUs (AMD EPYC).", "r²SCAN+rVV10 single point with density of states (4 atoms, 1,323 k-points): 9 s on 16 vCPUs (AMD EPYC).", "r²SCAN+rVV10+SOC single point with density of states (4 atoms, 1,323 k-points): 16 s on 16 vCPUs (AMD EPYC).", "Together these used 27 vCPU-minutes."]}}